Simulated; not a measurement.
{"formula": "Sr2PdCuAs4", "space_group": "Amm2", "property": "optical response and colour of a metal", "method": {"name": "r²SCAN", "program": "dft", "known_error": "In our tests on 21 metals, its reflectance near 633 nm missed the measured one by 4 percentage points in the median, but by 19 to 28 in copper, TiN and AuAl₂, and in an earlier test by 38 in VN."}, "notes": ["The spectrum is that of independent particles, without local fields or spin–orbit coupling. The free electrons' damping isn't calculated, but taken as 0.1 eV. The transitions between bands are smeared by 0.1 eV, and their lifetimes, which would smooth peaks and dips, are left out.", "A reflectance is a flat surface's at normal incidence, and the colour is that of its mirror reflection in daylight. They and ε are means over polarisations. The film is free-standing and has that mean ε, and the sunlight is AM1.5G. The sphere is far smaller than the wavelength, and a value for a range is a mean over photon energy.", "The lowest plasmon is taken as the first energy at which ε₁ rises through zero with an ε₂ under 2, or under 5 if that zero is sharp. The strongest peak of energy loss can lie far higher. Over 8 eV ε₁ often grazes zero, so the plasmon can be many eV wide, and another zero could have counted. Its energy hasn't been tested against measurement."], "structure": {"cell": {"a": 4.606, "b": 4.471, "c": 16.806}, "sites": [["Sr", "2a", 0, 0, 0], ["Sr", "2b", 0.5, 0, 0.2117], ["Pd", "2a", 0, 0, 0.7912], ["Cu", "2b", 0.5, 0, 0.4252], ["As", "2a", 0, 0, 0.361], ["As", "2a", 0, 0, 0.6393], ["As", "2b", 0.5, 0, 0.5704], ["As", "2b", 0.5, 0, 0.8572]], "relaxed_in": "r²SCAN", "starting_structure": "a calculated one from the Open Quantum Materials Database"}, "values": {"unscreened_plasma_energy_of_free_electrons_eV": 4.83, "least_unscreened_plasma_energy_over_polarisations_eV": 2.14, "polarisation_of_plasmon_and_onset": "along a", "lowest_plasmon_eV": 14.12, "interband_onset_eV": null, "reflectance_percent": {"450 nm": 34, "550 nm": 43, "633 nm": 51, "650 nm": 53}, "permittivity_at_633_nm": {"ε1": -1.3, "ε2": 7.5}, "interband_ε2": {"0.5 eV": 36, "0.75 eV": 32, "1 eV": 19, "1.25 eV": 12, "1.5 eV": 8.7, "2 eV": 7.1, "3 eV": 7.1, "5 eV": 8.1}, "plasmonic_quality_−ε1/ε2_at_633_nm": 0.17, "colour_CIELAB": {"L*": 72, "a*": 3, "b*": 10, "C*": 11}, "sunlight_absorbed_by_an_opaque_piece_percent": 45, "daylight_through_a_10_nm_film_percent": 48, "width_of_hyperbolic_range_eV": 0.83, "absorption_of_a_small_sphere_in_water_um2_per_um3": {"400 to 700 nm": 24, "700 to 1350 nm": 6.9}, "mean_interband_ε2_from_800_to_2500_nm": 20}, "ground_state": {"method": "r²SCAN", "program": "dft", "energy_above_hull_meV_per_atom": 23, "magnetic_order": "none"}, "notes_on_the_results": {"notes": ["The free electrons' plasma energy is 4.83 eV (6.6 along a, 4.7 along b and 2.1 along c). The plasmon is given for light polarised along a, where the crystal conducts best. That polarisation's ε₁ first rises through zero at 3.20 eV, but with an ε₂ of 6.8 that is too damped to count as a plasmon. The lowest zero that is sharp, or has little loss, is the plasmon at 14.12 eV.", "Up to 8 eV, the mean ε₂ of the transitions between bands has a local peak of 8.9 at 3.9 eV. For light polarised along a, the ε₂ of the transitions between bands is already over 1 at 0.3 eV, the lowest energy that is looked at, so no onset is given. A clear window, in which it stays under 1 just above the plasmon, is looked for only where the plasmon lies under 5 eV.", "At 633 nm, by axis, ε is −11 + 7.6i along a, −2.4 + 5.6i along b and 9.8 + 9.1i along c. Depending on the polarisation, it reflects 74% along a, 45% along b and 36% along c, a contrast of 38 points.", "The absorption of a small sphere of it in water has no strong, clear peak between 0.5 and 5 eV, but rises to 55 μm² per μm³ by 5 eV. The sphere's plasmon needs ε₁ near −3.5 and a small ε₂.", "From 1.26 eV to 2.09 eV the crystal is hyperbolic: ε₁ is negative for one polarisation and positive for another, and in both larger in size than ε₂. The loss matters least at 1.52 eV, where ε is −23 + 13i along a, −7.8 + 8.0i along b and 9.3 + 7.0i along c. Its lower end is set by the positive ε₁, and just beyond it ε is 6.4 + 6.5i along c. Its upper end is set by the positive ε₁, and just beyond it ε is 9.8 + 9.9i along c."]}, "run_times": {"this_property": ["r²SCAN single point with independent-particle optics (8 atoms, 384 k-points, 192-point k-mesh for the optics, 125 bands, k·p interpolation between the k-points): 2.6 min on 4 vCPUs (AMD EPYC)."]}}